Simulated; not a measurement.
{"formula": "C9H6OS", "space_group": "Pc", "property": "spin–orbit splittings at the band edges", "method": {"name": "r²SCAN with spin–orbit coupling", "program": "dft", "known_error": "In our tests on 11 semiconductors with no atom heavier than tellurium, r²SCAN's split-off energies were typically 5% under the measured ones (in Carrier and Wei, arXiv:cond-mat/0403409), while its gaps are usually too narrow, and its spin splittings have had only one test against measurement (Sakano et al., arXiv:1205.3005)."}, "notes": ["The bands, and so the gap, were made self-consistent with spin–orbit coupling, with no atom moved.", "The remaining notes are on the crystal's structure and ground state.", "In a crystal of molecules, the gap in r²SCAN+rVV10 was typically 35 to 45% narrower than by G₀W₀ in our tests."], "values": {"r²SCAN_gap_without_the_coupling_eV": 2.89, "r²SCAN_gap_with_the_coupling_eV": 2.89, "valence_top_at": "Γ", "conduction_bottom_at": "Γ", "valence_spin_splitting_meV": 0, "valence_spin_splitting_coefficient_α_eV_Å": "under 0.05", "conduction_spin_splitting_meV": 0, "conduction_spin_splitting_coefficient_α_eV_Å": "under 0.05"}, "structure": {"cell": {"a": 3.736, "b": 8.411, "c": 11.207, "beta": 94.91}, "sites": [["C", "2a", 0, 0.0178, 0], ["C", "2a", 0.1516, 0.0261, 0.1221], ["C", "2a", 0.2244, 0.301, 0.5269], ["C", "2a", 0.2637, 0.4576, 0.4891], ["C", "2a", 0.3121, 0.0954, 0.6858], ["C", "2a", 0.3527, 0.2544, 0.6436], ["C", "2a", 0.4318, 0.4317, 0.0662], ["C", "2a", 0.5218, 0.3695, 0.7203], ["C", "2a", 0.5596, 0.4757, 0.1823], ["H", "2a", 0.1298, 0.1421, 0.1633], ["H", "2a", 0.1628, 0.4923, 0.3993], ["H", "2a", 0.4199, 0.0729, 0.7774], ["H", "2a", 0.4682, 0.3115, 0.0348], ["H", "2a", 0.6234, 0.3322, 0.8095], ["H", "2a", 0.6904, 0.3881, 0.2423], ["O", "2a", 0.8565, 0.1286, 0.9431], ["S", "2a", 0.0204, 0.1678, 0.4238]], "relaxed_in": "r²SCAN+rVV10", "starting_structure": "a measured one from the Crystallography Open Database"}, "ground_state": {"method": "r²SCAN+rVV10", "program": "dft", "energy_above_hull_meV_per_atom": 196, "magnetic_order": "none"}, "notes_on_the_results": {"notes": ["Without the coupling, neither edge is a threefold level that lies clear of the other bands, so no split-off energy is given.", "Spins at the valence edge: the band's two branches lie within 1 meV of each other. Near Γ they have no splitting that is linear in k, or one with a coefficient under 0.05 eV Å. The fit gives about 0.006, which is too small to be resolved here.", "Spins at the conduction edge: the band's two branches lie within 1 meV of each other. Near Γ they have no splitting that is linear in k, or one with a coefficient under 0.05 eV Å.", "The remaining notes are on the crystal's structure and ground state.", "Its volume ends 6% smaller than in the measured structure from which it began. The calculation leaves out thermal and zero-point expansion."]}, "run_times": {"this_property": ["r²SCAN single point (34 atoms, 24 k-points): 14 s on 4 vCPUs (AMD EPYC).", "r²SCAN single point (34 atoms, 120 k-points): 11 s on 16 vCPUs (AMD EPYC).", "r²SCAN single point with band energies (34 atoms, 24 k-points, bands at 88 k-points): 17 s on 16 vCPUs (AMD EPYC).", "r²SCAN single point with band energies (34 atoms, 24 k-points, bands at 5 k-points): 12 s on 4 vCPUs (AMD EPYC).", "r²SCAN+SOC single point with band energies (34 atoms, 24 k-points, with a search for the band edges over many further k-points): 52 s on 16 vCPUs (AMD EPYC).", "Together these used 23 vCPU-minutes."]}}